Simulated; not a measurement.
{"formula": "TeSe2", "space_group": "R-3m", "property": "band gap under pressure", "method": {"name": "r²SCAN+rVV10, from cells of slightly less and more volume with the shape and atoms relaxed, at 0 K", "program": "dft", "known_error": "In our tests of r²SCAN on nine mostly stiff crystals without moments, the gap's dE/d ln V was on average 1.0 eV from the measured one and its dE/dP 7 meV per GPa, though a soft crystal's error per GPa can be many times that."}, "notes": ["Its molecules, chains or layers are only weakly bound to one another, so the modulus, and any slope per GPa, is rough.", "The slopes leave out spin–orbit coupling, which can change them."], "caution": "Some of these results are doubtful; see the notes after them.", "values": {"gap_slope_with_pressure_meV_per_GPa": -64.9, "gap_slope_with_log_volume_eV": 1.35, "least_direct_gap_slope_with_log_volume_eV": 2.89, "hydrostatic_bulk_modulus_GPa": 20.8}, "structure": {"cell": {"a": 3.92, "c": 20.69}, "sites": [["Te", "3a", 0, 0, 0], ["Se", "6c", 0, 0, 0.4141]], "relaxed_in": "r²SCAN+rVV10", "starting_structure": "a calculated one from the Open Quantum Materials Database"}, "ground_state": {"method": "r²SCAN+rVV10", "program": "dft", "energy_above_hull_meV_per_atom": 48, "band_gap_eV": 0.23, "band_gap_with_spin_orbit_eV": 0.14, "magnetic_order": "none"}, "notes_on_the_results": {"notes": ["With 1% less and more volume (steps of 0.01 in ln V), and the shape and atoms relaxed, the pressure changes by +0.22 and −0.19 GPa, which is a bulk modulus of 20.8 GPa. Each 1% of volume changes a by 0.19% and c by 0.62%.", "The r²SCAN+rVV10 gap changes by −14 meV when squeezed and by +13 meV when stretched, so dE/d ln V is 1.35 eV and dE/dP is −64.9 meV per GPa.", "The least direct gap changes by −30 meV when squeezed and by +28 meV when stretched, so its dE/d ln V is 2.89 eV and its dE/dP is −138.9 meV per GPa.", "In this method a strain lowers the structure's energy, so it is mechanically unstable, and these results are for it with its symmetry kept.", "The remaining notes are on the crystal's structure and ground state.", "The crystal lies 48 meV per atom above another structure of this formula, one from the Materials Project in space group C2, whose strongest bonds, judged by their lengths, form chains.", "In r²SCAN+rVV10, a gap as narrow as this crystal's is often half the real one, or less."]}, "run_times": {"this_property": ["r²SCAN+rVV10 relaxation in a fixed cell, 7 runs (3 atoms, 500 k-points): from 8 s (1 step) to 16 s (3 steps) on 4 vCPUs (AMD EPYC), summing to 82 s.", "r²SCAN+rVV10 single point with band energies, 3 runs (3 atoms, 256 k-points, bands at 157 k-points): 11 to 12 s each on 4 vCPUs (AMD EPYC), summing to 34 s.", "Together these used 7.7 vCPU-minutes."]}}